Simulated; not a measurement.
{"material": "Al(001) on MgF₂(100) (rutile structure)", "family": "metal films on oxides and halides", "design": {"metal": "Al(001)", "substrate": "MgF2(100)"}, "interface": "Al(001) on MgF₂(100) (rutile structure)", "metal_structure": "fcc", "model": "A clean film on a clean face, at 0 K. It is strained to a common cell with at least six of its atoms to a layer, and never to a smaller one or a multiple of that, even where the two lattices match, so it usually meets the face at many different sites. The work of adhesion is the work to part them, or twice the metal's surface energy if that is less. The contact angle follows from it by the Young–Dupré equation.", "method": "r²SCAN+rVV10 with PAW, in the DFT code. The learned potential PET-MAD searched for the face's reconstruction and the film's placing, and DFT relaxed the lowest that it found, with the ceramic's lower half held and the film's outer layers rigid. There is no dipole correction. The metal's surface energy is for the film's own strain, by r²SCAN+rVV10, with its own PAW datasets and a smooth cutoff centred on 300 eV. The crystal was strained in the plane as the film is, and its planes' spacing was relaxed. A slab of eight such planes, with one cell in the plane and so no room to reconstruct, was relaxed, and counted from that crystal. With no strain that method gives 1.24 J/m², against 1.20 at 450 eV in the DFT code. Each material's crystal and the ceramic's surface energy were calculated once beforehand, and aren't among this design's timed runs. The crystals are from the DFT code, and a surface energy whose method isn't given above is from the DFT code.", "check_against_measurements": {"summary": "The work of adhesion was compared with published wetting, mostly read at second hand (Harding 1970, Ogino 1973, Li 1992, Gladkikh 2015, and others). Nearly all is of liquid drops, whose works were divided by 0.78, the median ratio of the liquids' measured tensions to the calculated surface energies. On 46 pairs, changes were 0.73 J/m² off, against 0.84 for predicting none, but changes of substrate alone were no better than predicting none, and Fe, Co and Ni on silica came out about 1 J/m² too low. So the least change is supported only for a change of metal. A single contact angle, fitted to all pairs, does better, at 0.60. Pairs that reacted in the laboratory were left out, though some are allowed here, such as Ti on MgO. The angle was not scored, and the height and the barrier are unchecked. Three pairs that were found later, on Y₂O₃ and BaTiO₃, were missed by 0.4 to 0.6 J/m², and leave those figures nearly as they are. Only 16 of the listed crystals were compared, so the rest are unchecked, as are films of Sb, Bi and compounds.", "properties": {"work of adhesion": {"bar": "missed, with an error in a change of 0.73 J/m² where at most 0.45 was allowed, and 73% of signs right where 80% were needed", "least_change_taken_as_resolved": "0.8 J/m²"}}, "failed": {"a work of adhesion's change between two substrates": "an error in a change of 0.68 J/m², against a bar of 0.45 and 0.60 for predicting no change"}}, "caution": "Some of these results are doubtful; see the notes after them.", "work_of_adhesion_J_per_m2": 0.21, "work_to_part_J_per_m2": 0.21, "work_to_part_before_sides_relax_J_per_m2": 0.23, "work_to_part_by_PET_MAD_J_per_m2": 0.06, "given_back_as_sides_relax_J_per_m2": {"film": 0.0, "ceramic": 0.01}, "contact_angle_degrees": 146, "metal_surface_energy_J_per_m2": 1.25, "ceramic_surface_energy_mean_of_both_faces_J_per_m2": 1.01, "first_layer_above_highest_ceramic_atom_angstrom": 2.8, "first_layer_to_nearest_ceramic_atom": {"Al–F": {"least_angstrom": 2.8, "mean_angstrom": 3.27, "film_atoms": 10, "film_atoms_near_the_least": 2, "near_means_within_angstrom": 0.35}, "Al–Mg": {"least_angstrom": 3.83, "mean_angstrom": 4.08, "film_atoms": 10, "film_atoms_near_the_least": 6, "near_means_within_angstrom": 0.35}}, "in_the_top_angstrom_of_a_cell_of_the_bare_face": "1 F and 1 Mg", "area_angstrom2": 83.9, "film_principal_strains": [0.0323, 0.0218], "angle_as_laid_between_film_shortest_in_plane_bond_and_face_shortest_repeat_degrees": 18.6, "k_mesh": [3, 3, 1], "electron_barrier_with_HSE06_edges_eV": 2.49, "ceramic_HSE06_gap_on_its_mesh_eV": 9.53, "barrier_range_over_the_middle_atoms_eV": 0.07, "barrier_definition": "The bulk's HSE06 conduction edge, lined up on the electrostatic potential at the slab's middle atoms, less the slab's r²SCAN+rVV10 Fermi level. The range is the span of those atoms' line-ups. That span is between single sites of a thin, relaxed slab, and isn't the mean's error. In 173 test designs the innermost atoms alone moved the mean by at most about 0.25 eV.", "structure_relaxed_by_PET_MAD": {"cell_angstrom": [[0.0, 9.115, 0.0], [-9.209, 0.0, 0.0], [0.0, 0.0, 28.996]], "elements": ["F", "F", "F", "F", "F", "F", "Mg", "Mg", "Mg", "Mg", "Mg", "Mg", "F", "F", "F", "F", "F", "F", "F", "F", "F", "F", "F", "F", "Mg", "Mg", "Mg", "Mg", "Mg", "Mg", "F", "F", "F", "F", "F", "F", "F", "F", "F", "F", "F", "F", "Mg", "Mg", "Mg", "Mg", "Mg", "Mg", "F", "F", "F", "F", "F", "F", "F", "F", "F", "F", "F", "F", "Mg", "Mg", "Mg", "Mg", "Mg", "Mg", "F", "F", "F", "F", "F", "F", "Al", "Al", "Al", "Al", "Al", "Al", "Al", "Al", "Al", "Al", "Al", "Al", "Al", "Al", "Al", "Al", "Al", "Al", "Al", "Al", "Al", "Al", "Al", "Al", "Al", "Al", "Al", "Al", "Al", "Al", "Al", "Al", "Al", "Al", "Al", "Al", "Al", "Al", "Al", "Al"], "positions_angstrom": [[-2.977, 9.112, 5.5], [-7.582, 9.112, 5.5], [-2.977, 3.035, 5.5], [-7.582, 3.035, 5.5], [-2.977, 6.073, 5.5], [-7.582, 6.073, 5.5], [-2.367, 1.516, 6.459], [-6.971, 1.516, 6.459], [-2.367, 4.554, 6.459], [-6.971, 4.554, 6.459], [-2.367, 7.593, 6.459], [-6.971, 7.593, 6.459], [-1.298, 9.113, 7.314], [-5.902, 9.113, 7.314], [-1.298, 3.036, 7.314], [-5.902, 3.036, 7.314], [-1.298, 6.074, 7.314], [-5.902, 6.074, 7.314], [-3.661, 1.518, 7.907], [-8.266, 1.518, 7.907], [-3.661, 4.556, 7.907], [-8.266, 4.556, 7.907], [-3.661, 7.594, 7.907], [-8.266, 7.594, 7.907], [-9.207, 9.114, 8.783], [-4.603, 9.114, 8.783], [-9.207, 3.037, 8.783], [-4.603, 3.037, 8.783], [-9.207, 6.076, 8.783], [-4.603, 6.076, 8.783], [-0.908, 1.519, 9.692], [-5.513, 1.519, 9.692], [-0.908, 4.557, 9.692], [-5.513, 4.557, 9.692], [-0.908, 7.596, 9.692], [-5.513, 7.596, 9.692], [-3.232, 0.0, 10.232], [-7.841, -0.0, 10.234], [-3.234, 3.04, 10.235], [-7.839, 3.038, 10.228], [-3.231, 6.074, 10.232], [-7.837, 6.082, 10.228], [-2.294, 1.521, 11.086], [-6.9, 1.52, 11.082], [-2.295, 4.558, 11.089], [-6.901, 4.56, 11.078], [-2.295, 7.596, 11.085], [-6.9, 7.599, 11.086], [-1.356, 9.115, 12.002], [-5.96, 9.117, 11.996], [-1.355, 3.041, 12.005], [-5.963, 3.039, 11.992], [-1.357, 6.076, 12.007], [-5.964, 6.079, 11.994], [-3.59, 1.523, 12.584], [-8.189, 1.521, 12.588], [-3.582, 4.56, 12.604], [-8.2, 4.564, 12.57], [-3.59, 7.594, 12.582], [-8.186, 7.602, 12.604], [-0.045, 9.122, 13.428], [-4.644, 9.118, 13.414], [-0.028, 3.044, 13.416], [-4.654, 3.042, 13.418], [-0.035, 6.085, 13.419], [-4.656, 6.079, 13.419], [-0.62, 1.531, 14.441], [-5.221, 1.52, 14.442], [-0.565, 4.565, 14.469], [-5.276, 4.56, 14.415], [-0.644, 7.598, 14.441], [-5.221, 7.6, 14.439], [-13.029, 15.635, 17.531], [-12.15, 12.898, 17.532], [-11.254, 10.163, 17.511], [-10.294, 16.559, 17.456], [-15.84, 14.745, 17.506], [-14.909, 12.015, 17.516], [-13.97, 9.262, 17.528], [-9.354, 13.825, 17.471], [-17.634, 11.093, 17.513], [-16.736, 17.483, 17.525], [-12.126, 17.461, 19.524], [-11.198, 14.732, 19.51], [-10.291, 12.0, 19.499], [-9.384, 9.271, 19.503], [-14.903, 16.557, 19.513], [-13.984, 13.831, 19.519], [-13.062, 11.091, 19.527], [-17.673, 15.66, 19.511], [-16.749, 12.928, 19.523], [-15.822, 10.185, 19.523], [-13.06, 15.66, 21.501], [-12.139, 12.925, 21.501], [-11.218, 10.191, 21.501], [-10.297, 16.571, 21.501], [-15.822, 14.748, 21.501], [-14.902, 12.014, 21.501], [-13.981, 9.279, 21.501], [-9.376, 13.837, 21.501], [-17.664, 11.102, 21.501], [-16.743, 17.482, 21.501], [-12.139, 17.482, 23.496], [-11.218, 14.748, 23.496], [-10.297, 12.014, 23.496], [-9.376, 9.279, 23.496], [-14.902, 16.571, 23.496], [-13.981, 13.837, 23.496], [-13.06, 11.102, 23.496], [-17.664, 15.66, 23.496], [-16.743, 12.925, 23.496], [-15.822, 10.191, 23.496]]}, "structure_relaxed_by_DFT": {"cell_angstrom": [[0.0, 9.115, 0.0], [-9.209, 0.0, 0.0], [0.0, 0.0, 28.996]], "elements": ["F", "F", "F", "F", "F", "F", "Mg", "Mg", "Mg", "Mg", "Mg", "Mg", "F", "F", "F", "F", "F", "F", "F", "F", "F", "F", "F", "F", "Mg", "Mg", "Mg", "Mg", "Mg", "Mg", "F", "F", "F", "F", "F", "F", "F", "F", "F", "F", "F", "F", "Mg", "Mg", "Mg", "Mg", "Mg", "Mg", "F", "F", "F", "F", "F", "F", "F", "F", "F", "F", "F", "F", "Mg", "Mg", "Mg", "Mg", "Mg", "Mg", "F", "F", "F", "F", "F", "F", "Al", "Al", "Al", "Al", "Al", "Al", "Al", "Al", "Al", "Al", "Al", "Al", "Al", "Al", "Al", "Al", "Al", "Al", "Al", "Al", "Al", "Al", "Al", "Al", "Al", "Al", "Al", "Al", "Al", "Al", "Al", "Al", "Al", "Al", "Al", "Al", "Al", "Al", "Al", "Al"], "positions_angstrom": [[-2.977, 9.112, 5.5], [-7.582, 9.112, 5.5], [-2.977, 3.035, 5.5], [-7.582, 3.035, 5.5], [-2.977, 6.073, 5.5], [-7.582, 6.073, 5.5], [-2.367, 1.516, 6.459], [-6.971, 1.516, 6.459], [-2.367, 4.554, 6.459], [-6.971, 4.554, 6.459], [-2.367, 7.593, 6.459], [-6.971, 7.593, 6.459], [-1.298, 9.113, 7.314], [-5.902, 9.113, 7.314], [-1.298, 3.036, 7.314], [-5.902, 3.036, 7.314], [-1.298, 6.074, 7.314], [-5.902, 6.074, 7.314], [-3.661, 1.518, 7.907], [-8.266, 1.518, 7.907], [-3.661, 4.556, 7.907], [-8.266, 4.556, 7.907], [-3.661, 7.594, 7.907], [-8.266, 7.594, 7.907], [-9.207, 9.114, 8.783], [-4.603, 9.114, 8.783], [-9.207, 3.037, 8.783], [-4.603, 3.037, 8.783], [-9.207, 6.076, 8.783], [-4.603, 6.076, 8.783], [-0.908, 1.519, 9.692], [-5.513, 1.519, 9.692], [-0.908, 4.557, 9.692], [-5.513, 4.557, 9.692], [-0.908, 7.596, 9.692], [-5.513, 7.596, 9.692], [-3.224, -0.0, 10.217], [-7.835, -0.0, 10.214], [-3.224, 3.038, 10.218], [-7.834, 3.036, 10.212], [-3.225, 6.076, 10.218], [-7.834, 6.077, 10.213], [-2.288, 1.519, 11.108], [-6.898, 1.519, 11.099], [-2.292, 4.558, 11.106], [-6.896, 4.556, 11.097], [-2.291, 7.594, 11.107], [-6.897, 7.596, 11.099], [-1.329, 9.109, 11.959], [-5.938, 9.116, 11.937], [-1.331, 3.044, 11.962], [-5.936, 3.036, 11.937], [-1.332, 6.074, 11.966], [-5.937, 6.077, 11.936], [-3.576, 1.519, 12.593], [-8.177, 1.517, 12.6], [-3.57, 4.56, 12.606], [-8.186, 4.554, 12.58], [-3.572, 7.595, 12.601], [-8.184, 7.597, 12.593], [-0.045, 9.113, 13.422], [-4.663, 9.116, 13.402], [-0.041, 3.034, 13.418], [-4.661, 3.04, 13.405], [-0.029, 6.076, 13.41], [-4.67, 6.077, 13.411], [-0.767, 1.517, 14.315], [-5.364, 1.522, 14.312], [-0.681, 4.562, 14.376], [-5.406, 4.555, 14.285], [-0.725, 7.586, 14.358], [-5.394, 7.601, 14.288], [-13.025, 15.642, 17.179], [-12.168, 12.899, 17.157], [-11.258, 10.175, 17.159], [-10.298, 16.569, 17.134], [-15.86, 14.749, 17.17], [-14.911, 12.011, 17.215], [-13.953, 9.264, 17.226], [-9.358, 13.822, 17.153], [-17.623, 11.102, 17.176], [-16.74, 17.488, 17.162], [-12.128, 17.456, 19.178], [-11.215, 14.722, 19.151], [-10.298, 11.999, 19.136], [-9.374, 9.28, 19.142], [-14.906, 16.556, 19.153], [-13.974, 13.836, 19.158], [-13.048, 11.093, 19.179], [-17.668, 15.668, 19.161], [-16.751, 12.931, 19.179], [-15.831, 10.181, 19.171], [-13.058, 15.651, 21.119], [-12.138, 12.917, 21.119], [-11.217, 10.183, 21.119], [-10.296, 16.563, 21.119], [-15.821, 14.74, 21.119], [-14.9, 12.006, 21.119], [-13.979, 9.271, 21.119], [-9.375, 13.828, 21.119], [-17.663, 11.094, 21.119], [-16.742, 17.474, 21.119], [-12.138, 17.474, 23.113], [-11.217, 14.74, 23.113], [-10.296, 12.006, 23.113], [-9.375, 9.271, 23.113], [-14.9, 16.563, 23.113], [-13.979, 13.828, 23.113], [-13.058, 11.094, 23.113], [-17.663, 15.651, 23.113], [-16.742, 12.917, 23.113], [-15.821, 10.183, 23.113]]}, "notes_on_the_results": {"warnings": ["To fit the cell, the film's area is enlarged by over 5%. The metal's surface energy is that strained film's. The comparison with measurements used unstrained ones, so it doesn't test this one.", "The work to part, the contact angle and any cap on the work of adhesion are the strained film's too. A thick film or a drop would shed the strain, and its values would need a less strained cell."]}, "run_times": ["search of a film's placings with PET-MAD (112 atoms): 142 s on 16 vCPUs (AMD EPYC).", "r²SCAN+rVV10 relaxation of a slab, 5 runs (40 to 112 atoms): 20 to 121 s each on 16 vCPUs (AMD EPYC, Intel Xeon).", "r²SCAN+rVV10 relaxation of a joined cell (112 atoms): 1,003 s on 16 vCPUs (Intel Xeon).", "r²SCAN+rVV10 relaxation of a bare slab, 2 runs (72 atoms): 41 to 97 s each on 16 vCPUs (AMD EPYC, Intel Xeon).", "r²SCAN+rVV10 relaxation of a bare film in the DFT code, 2 runs (40 atoms): 47 to 65 s each on 16 vCPUs (Intel Xeon).", "r²SCAN+rVV10 single point of a crystal (6 atoms): 4 s on 16 vCPUs (Intel Xeon).", "HSE06 single point of a crystal (6 atoms): 15 s on 16 vCPUs (Intel Xeon).", "r²SCAN+rVV10 single point of a joined cell (112 atoms): 64 s on 16 vCPUs (Intel Xeon).", "r²SCAN+rVV10 relaxation of a metal's crystal and slab, 2 runs (1 to 8 atoms): 10 to 15 s each on 16 vCPUs (AMD EPYC)."]}